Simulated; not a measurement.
{"title": "On bare bixbyite Y₂O₃(111), one Y atom takes 3 Cl and then 1 en", "sort": "ligand addition", "process": "A model of a step in thermal atomic layer etching. Materials and reagents are varied systematically, so this pair needn't be a known or workable etch.", "surface": "bare bixbyite Y₂O₃(111). The reacting atom is one of the top Y atoms, chosen for its low coordination. It starts with 5 O as neighbours.", "notation": "Each energy is that of its equation's right side less the left, so it's negative where energy is released. What isn't in square brackets is a gas. en is ethylenediamine.", "series": [{"series": "On oxides, a metal atom takes 3 Cl and then 1 en", "what_changes": "the surface", "here": "bare bixbyite Y₂O₃(111)"}, {"series": "On the (111) face of a bixbyite oxide, a metal atom takes 3 Cl and then 1 en", "what_changes": "the compound", "here": "Y₂O₃"}, {"series": "On bare bixbyite Y₂O₃(111), one Y atom takes 3 Cl and then 1 of a neutral base", "what_changes": "the ligand", "here": "en"}], "method": {"slab": "The slab was cut from the bulk crystal, with 3 trilayers, of which the lowest is held. Its back is bare and relaxed. For this record DFT relaxed all but the 40 held atoms of the slab's 120 (Y₄₈O₇₂), in a periodic cell of 14.97 by 14.97 Å at 120° (1.94 nm²) that is 27.5 Å high.", "dft": "Plane-wave PAW DFT in our DFT code, with a cutoff of 570 eV (around which the plane waves fade out), the Γ point alone, Gaussian smearing of 0.02 eV and a dipole correction. Each gas is one molecule in a box, at the same cutoff. Structures were converged on r²SCAN+rVV10's own forces, to 0.03 eV/Å unless a doubt says otherwise, by our optimiser, in which a learned potential only chooses the next point. Each energy is then a single point with a search for lower electronic states, magnetic ones included. The values in HSE06-D3(BJ), rev-vdW-DF2, RPBE and ωB97M-V are such single points on r²SCAN+rVV10's structures, and not those methods' own minima or saddles. RPBE has no dispersion term, so can put a state that dispersion binds, as it does a large adsorbed molecule, far too high.", "search": "Each changed surface was searched with the potential PET-MAD-S 1.6, learned from r²SCAN without spin, with D3(BJ) added, in 480 to 960 relaxations from random starts, short hot dynamics, ligands placed anew, hops of anions and hops of protons. Only forms in which every ligand is whole and bonded to the reacting atom, and no other metal atom has moved by over 1.6 Å, were counted. Those counts include a deeper search, from new starts and with more moves of anions, for the surface with 3 Cl on its Y atom and 3 H on its O atoms, the surface with 3 Cl and 1 en on its Y atom and 3 H on its O atoms and the surface without its Y atom and with 3 H in its place. Some of its starts had the Cl and OH where other ligands' searches had put them. The vacancy was also searched without the limit on moves, which gained 0.1 eV at most. Molecules' shapes and spins were searched with the learned potential OrbMol-v2. DFT relaxed the lowest one or few of each, and its own lowest is given. A lower form may exist.", "crystal": "The bulk crystal is Y₂O₃ in the space group Ia-3, relaxed in r²SCAN+rVV10, with a 3×3×3 mesh of k-points."}, "known_errors": ["This sort of step hasn't been checked against measurements on surfaces.", "A search with twice the effort and another seed led DFT to a form of one of the changed surfaces over 0.1 eV lower in 11 of 46 repeated cases (by up to 1.33 eV). Those repeats were made without any deeper search. On halides, slabs with 1.5 to 2.1 times the atoms changed 12 cases' energies by 0.076 eV on average (2.1% of their mean size), and by at most 0.22. VASP, on the same structures and where it found the same total moments, changed 26 cases' energies by 0.035 eV on average (1.3% of their mean size), and by at most 0.18. A finer k-mesh changed 24 cases' energies by 0.007 eV on average (0.2% of their mean size), and by at most 0.08.", "With two or more ligands on the atom, one search alone can miss a far lower form. ", "Molecules and crystals passed our check of the changes between like cases, against measured or tabulated enthalpies, which include the vibrations that these energies lack. r²SCAN+rVV10's mean errors, with their shares of the enthalpies' mean size, were 0.17 eV (5%) for 19 sublimations of halides, 0.10 eV (9%) for 13 gaseous dimers and adducts, 0.31 eV (33%) for 9 gas reactions that each exchange two to four F for Cl (half of it from InF₃ alone) and 0.33 eV (35%) for 4 reactions that form gaseous acetylacetonates. In the first two groups its values mostly lie above the enthalpies. On r²SCAN+rVV10's structures the four shares were 4, 8, 50 and 52% in HSE06-D3(BJ); 11, 10, 39 and 46% in rev-vdW-DF2; 43, 42, 41 and 53% in RPBE; 4, 5, 35 and 24% in ωB97M-V.", "Energies are electronic ones, extrapolated to no smearing, with no zero-point, thermal or entropy terms and no spin–orbit coupling. They hold for this slab and coverage, and the slab's size wasn't varied for this case.", "These are differences between minima. No barrier was calculated, nor any decomposition of the ligands, and each gas is the one written molecule, though some would condense or form larger ones."], "values": [{"quantity": "energy to take up the last ligand", "definition": "[the surface with 3 Cl on its Y atom and 3 H on its O atoms] + en → [the surface with 3 Cl and 1 en on its Y atom and 3 H on its O atoms]", "eV": {"r²SCAN+rVV10": -0.86, "HSE06-D3(BJ)": -0.8, "rev-vdW-DF2": -0.82, "RPBE": -0.24, "ωB97M-V": -1.03}, "agreement": "The 4 methods with dispersion agree on the sign, and span 0.23 eV, or 27% of r²SCAN+rVV10's value. RPBE, without dispersion, has the same sign as r²SCAN+rVV10."}, {"quantity": "energy for the atom to leave with its ligands", "definition": "[the surface with 3 Cl and 1 en on its Y atom and 3 H on its O atoms] → [the surface without its Y atom and with 3 H in its place] + YCl₃(en)", "eV": {"r²SCAN+rVV10": 6.25, "HSE06-D3(BJ)": 6.35, "rev-vdW-DF2": 5.6, "RPBE": 3.34, "ωB97M-V": 6.66}, "agreement": "The 4 methods with dispersion agree on the sign, and span 1.06 eV, or 17% of r²SCAN+rVV10's value. RPBE, without dispersion, has the same sign as r²SCAN+rVV10."}, {"quantity": "energy of the whole removal from this site", "definition": "[the starting surface] + 3 HCl + en → [the surface without its Y atom and with 3 H in its place] + YCl₃(en)", "eV": {"r²SCAN+rVV10": -2.65, "HSE06-D3(BJ)": -2.58, "rev-vdW-DF2": -2.38, "RPBE": -2.48, "ωB97M-V": -2.53}, "agreement": "The 4 methods with dispersion agree on the sign, and span 0.27 eV, or 10% of r²SCAN+rVV10's value. RPBE, without dispersion, has the same sign as r²SCAN+rVV10."}, {"quantity": "energy of the whole removal from the bulk crystal", "definition": "[one Y atom's share of the bulk crystal] + 3 HCl + en → YCl₃(en) + 1.5 H₂O", "eV": {"r²SCAN+rVV10": -1.24, "HSE06-D3(BJ)": -1.18, "rev-vdW-DF2": -1.13, "RPBE": -1.6, "ωB97M-V": -1.15}, "agreement": "The 4 methods with dispersion agree on the sign, and span 0.11 eV, or 9% of r²SCAN+rVV10's value. RPBE, without dispersion, has the same sign as r²SCAN+rVV10."}], "notes": ["In the search for the surface with 3 Cl on its Y atom and 3 H on its O atoms, the learned potential met a form 0.67 eV below its own lowest, in which a ligand was no longer bonded to the reacting atom, and which DFT didn't calculate. That form was passed over, so the state may be metastable.", "With 3 Cl, 3 of the surface's own O have changed site. That state's energy includes this, on which the methods can differ much.", "In the search for the surface with 3 Cl and 1 en on its Y atom and 3 H on its O atoms, the learned potential met a form 1.01 eV below its own lowest, in which a ligand was no longer bonded to the reacting atom, and which DFT didn't calculate. That form was passed over, so the state may be metastable.", "With 3 Cl and 1 en, 1 Cl lies under the surface, and no way there was calculated. So that state's energy isn't that of binding on top.", "With 3 Cl and 1 en, 2 of the surface's own O have changed site. That state's energy includes this, on which the methods can differ much."], "states": {"about": "All of these are r²SCAN+rVV10's, unless a key names another method. An atom's number is its place in the cell, and a bonded neighbour is any atom within about 1.3 times the sum of the covalent radii. A slab's gap and edges are those of the whole thin slab at its k-points, surface states and underside included, so they aren't the material's own. Where a molecule has no bound empty level, its LUMO is a state of its box. The dipole is the whole cell's, and is positive where its positive end is on top. Numbers differ from state to state. Positions are those of the reacting atom, its ligands and their bonded neighbours, or of the atoms around a vacancy, with the vacuum along +z.", "each": [{"state": "the starting surface", "formula": "Y₄₈O₇₂", "bonded_neighbours_Å": {"Y106": "O115 2.18, O80 2.20, O111 2.24, O109 2.24, O88 2.40"}, "bonds_that_tie_it_to_the_surface_Å": {"Y106": [2.18, 2.2, 2.24, 2.24, 2.4]}, "bader_charges_e": {"Y106": 2.19}, "gap_eV": {"r²SCAN+rVV10": 3.51, "HSE06-D3(BJ)": 4.38}, "band_edges_from_the_vacuum_eV": {"r²SCAN+rVV10": {"highest_filled": -5.7, "lowest_empty": -2.19}, "HSE06-D3(BJ)": {"highest_filled": -6.37, "lowest_empty": -1.99}}, "dipole_e_Å": 0.0, "positions_Å": "O80 9.28 3.36 11.06; O88 9.46 0.75 12.39; Y106 9.36 3.00 13.22; O109 7.29 2.23 13.59; O111 9.39 5.20 13.59; O115 11.37 2.33 13.72"}, {"state": "the surface with 3 Cl on its Y atom and 3 H on its O atoms", "formula": "Y₄₈H₃O₇₂Cl₃", "other_starts_relaxed_by_dft_lie_higher_by_eV": [0.62, 0.99, 1.55, 1.57, 1.78, 1.83], "bonded_neighbours_Å": {"Y106": "O109 2.10, O111 2.15, O88 2.21, Cl125 2.77, Cl121 2.79, Cl126 2.86", "H122": "O80 0.96", "H123": "O115 0.96", "H124": "O120 0.96"}, "bonds_that_tie_it_to_the_surface_Å": {"Y106": [2.1, 2.15, 2.21]}, "ligands'_bonds_to_metal_atoms_Å": ["Cl: Cl121–Y98 2.84, Cl121–Y103 2.80, Cl121–Y106 2.79", "Cl: Cl125–Y99 2.79, Cl125–Y106 2.77, Cl125–Y107 2.94", "Cl: Cl126–Y101 2.78, Cl126–Y104 2.82, Cl126–Y106 2.86"], "rise_from_its_starting_place_Å": -0.03, "bader_charges_e": {"Y106": 2.16, "Cl121": -0.8, "Cl125": -0.8, "Cl126": -0.8, "sum over the ligands": -2.4}, "gap_eV": {"r²SCAN+rVV10": 3.58, "HSE06-D3(BJ)": 4.45}, "dipole_e_Å": 0.04}, {"state": "the surface with 3 Cl and 1 en on its Y atom and 3 H on its O atoms", "formula": "Y₄₈C₂H₁₁N₂O₇₂Cl₃", "other_starts_relaxed_by_dft_lie_higher_by_eV": [0.26, 0.43, 1.05, 1.07, 1.87, 1.91, 1.92, 1.93], "bonded_neighbours_Å": {"Y106": "O115 2.18, O111 2.24, O88 2.42, N126 2.57, N129 2.59, Cl124 2.80, Cl138 2.87, Cl123 2.96", "H121": "O80 0.96", "H122": "O109 0.96", "H125": "O119 0.96"}, "bonds_that_tie_it_to_the_surface_Å": {"Y106": [2.18, 2.24, 2.42]}, "ligands'_bonds_to_metal_atoms_Å": ["Cl: Cl123–Y101 2.97, Cl123–Y104 2.79, Cl123–Y106 2.96", "Cl: Cl124–Y53 2.76, Cl124–Y60 2.76, Cl124–Y68 3.10, Cl124–Y106 2.80", "en: N126–Y106 2.57, N129–Y106 2.59", "Cl: Cl138–Y99 2.91, Cl138–Y103 3.01, Cl138–Y106 2.87"], "rise_from_its_starting_place_Å": 0.98, "bader_charges_e": {"Y106": 2.2, "Cl123": -0.81, "Cl124": -0.82, "N126": -1.1, "N129": -1.11, "Cl138": -0.81, "sum over the ligands": -2.37}, "gap_eV": {"r²SCAN+rVV10": 3.56, "HSE06-D3(BJ)": 4.4}, "band_edges_from_the_vacuum_eV": {"r²SCAN+rVV10": {"highest_filled": -5.2, "lowest_empty": -1.64}, "HSE06-D3(BJ)": {"highest_filled": -5.87, "lowest_empty": -1.46}}, "dipole_e_Å": 0.49, "positions_Å": "Y53 11.14 4.27 9.76; Y60 7.35 4.38 9.91; Y68 9.10 1.09 10.28; O80 11.22 8.77 14.34; O88 9.49 0.80 12.41; Y99 7.41 -0.09 13.08; Y101 11.41 6.69 13.11; Y103 11.55 0.08 13.22; Y104 7.51 6.65 13.20; Y106 9.33 2.42 14.20; O109 16.78 5.21 14.36; O111 7.19 2.06 13.65; O115 11.48 2.19 13.89; O119 14.91 2.04 14.25; H121 11.32 8.81 15.30; H122 16.70 5.31 15.31; Cl123 9.38 5.32 14.78; Cl124 9.31 3.81 11.77; H125 14.69 1.95 15.19; N126 10.58 2.74 16.43; C127 9.83 3.16 17.61; C128 8.49 2.42 17.61; N129 7.85 2.66 16.31; H130 11.32 3.39 16.18; H131 11.01 1.83 16.56; H132 10.35 2.97 18.56; H133 9.65 4.23 17.54; H134 7.88 2.74 18.46; H135 8.67 1.35 17.69; H136 7.10 2.00 16.12; H137 7.45 3.59 16.27; Cl138 9.35 -0.26 15.24"}, {"state": "en", "formula": "C₂H₈N₂", "other_starts_relaxed_by_dft_lie_higher_by_eV": [0.15], "bader_charges_e": {"N4": -1.04}}, {"state": "the surface without its Y atom and with 3 H in its place", "formula": "Y₄₇H₃O₇₂", "other_starts_relaxed_by_dft_lie_higher_by_eV": [0.07, 0.17], "bonded_neighbours_Å": {"H120": "O108 0.97", "H121": "O110 0.96", "H122": "O114 0.96", "O80": "Y60 2.18, Y53 2.19, Y68 2.25", "O108": "H120 0.97, Y106 2.28, Y99 2.29", "O88": "Y99 2.20, Y68 2.22, Y103 2.22", "O114": "H122 0.96, Y103 2.25, Y98 2.29", "O110": "H121 0.96, Y104 2.28, Y101 2.30"}, "gap_eV": {"r²SCAN+rVV10": 3.47, "HSE06-D3(BJ)": 4.33}, "dipole_e_Å": 0.17, "positions_Å": "O80 9.27 3.40 10.96; O88 9.50 0.53 12.39; O108 7.21 2.18 13.59; O110 9.44 5.61 14.13; O114 11.70 2.14 14.16; H120 8.04 2.54 13.25; H121 9.41 4.77 14.59; H122 11.26 2.61 14.87"}, {"state": "YCl₃(en)", "formula": "YC₂H₈N₂Cl₃", "bonded_neighbours_Å": {"Y1": "N5 2.49, N8 2.50, Cl3 2.49, Cl2 2.50, Cl4 2.51"}, "bader_charges_e": {"Y1": 2.14, "Cl2": -0.76, "Cl3": -0.75, "Cl4": -0.77, "N5": -1.12, "N8": -1.12}, "homo_lumo_gap_eV": {"r²SCAN+rVV10": 5.67, "HSE06-D3(BJ)": 6.27}, "positions_Å": "Y1 8.24 8.79 9.68; Cl2 5.90 8.34 8.90; Cl3 9.17 11.10 9.58; Cl4 8.71 7.59 11.83; N5 10.39 7.70 9.10; C6 10.63 7.44 7.66; C7 10.06 8.60 6.86; N8 8.64 8.76 7.21; H9 10.52 6.87 9.66; H10 11.07 8.38 9.45; H11 11.68 7.30 7.43; H12 10.10 6.52 7.41; H13 10.57 9.52 7.13; H14 10.22 8.43 5.79; H15 8.06 8.05 6.78; H16 8.28 9.65 6.89"}, {"state": "HCl", "formula": "HCl", "bonded_neighbours_Å": {"H1": "Cl2 1.28"}, "bader_charges_e": {"H1": 0.29, "Cl2": -0.29}}, {"state": "H₂O", "formula": "H₂O", "bonded_neighbours_Å": {"H1": "O2 0.96"}, "bader_charges_e": {"H1": 0.57, "O2": -1.14}}]}, "run_times": ["r²SCAN+rVV10 relaxation in our DFT code, with the learned potential PET-MAD choosing the steps, 24 runs (120 to 138 atoms): 65 to 785 s each on 16 vCPUs (AMD EPYC, Intel Xeon).", "r²SCAN+rVV10 single point in our DFT code, with a search for lower electronic states, 24 runs (120 to 138 atoms): 119 to 346 s each on 16 vCPUs (AMD EPYC, AMD EPYC 9755, Intel Xeon).", "search for low forms with the learned potential PET-MAD and D3(BJ), 23 runs (122 to 150 atoms): 953 to 5,268 s each on 16 vCPUs (AMD EPYC, Intel Xeon).", "search for low forms with the learned potential PET-MAD and D3(BJ) (120 atoms): 2,345 s on 32 vCPUs (AMD EPYC).", "rev-vdW-DF2 single point in our DFT code, with a search for lower electronic states, 5 runs (120 to 138 atoms): 70 to 138 s each on 16 vCPUs (AMD EPYC, AMD EPYC 9755).", "RPBE single point in our DFT code, with a search for lower electronic states, 5 runs (120 to 138 atoms): 60 to 112 s each on 16 vCPUs (AMD EPYC, Intel Xeon, Intel Xeon 6975P-C).", "HSE06-D3(BJ) single point in our DFT code, with a search for lower electronic states, 3 runs (120 to 122 atoms): 18 to 21 s each on one H200.", "ωB97M-V single point in our DFT code, with a search for lower electronic states, 2 runs (120 to 122 atoms): 44 to 51 s each on one H200.", "HSE06-D3(BJ) single point in our DFT code, with a search for lower electronic states, 2 runs (126 to 138 atoms): 24 to 30 s each on one H100.", "ωB97M-V single point in our DFT code, with a search for lower electronic states, 3 runs (122 to 138 atoms): 58 to 68 s each on one H100.", "search for a molecule's low forms with the learned potential OrbMol-v2, 4 runs (2 to 16 atoms): 8 to 31 s each on 8 vCPUs (AMD EPYC, Intel Xeon).", "r²SCAN+rVV10 relaxation of a molecule in our DFT code, with the learned potential OrbMol-v2 choosing the steps, 5 runs (2 to 16 atoms): 13 to 45 s each on 16 vCPUs (AMD EPYC).", "r²SCAN+rVV10 single point of a molecule in our DFT code, with a search for lower electronic states, 4 runs (2 to 12 atoms): 32 to 43 s each on 8 vCPUs (AMD EPYC).", "rev-vdW-DF2 single point of a molecule in our DFT code, with a search for lower electronic states, 3 runs (2 to 12 atoms): 18 to 26 s each on 8 vCPUs (AMD EPYC).", "RPBE single point of a molecule in our DFT code, with a search for lower electronic states, 3 runs (2 to 12 atoms): 9 to 15 s each on 8 vCPUs (AMD EPYC).", "HSE06-D3(BJ) single point of a molecule in our DFT code, with a search for lower electronic states, 3 runs (2 to 12 atoms): 17 to 32 s each on 8 vCPUs (AMD EPYC).", "ωB97M-V single point of a molecule in our DFT code, with a search for lower electronic states, 3 runs (2 to 12 atoms): 60 to 86 s each on 8 vCPUs (AMD EPYC).", "r²SCAN+rVV10 single point of a molecule in our DFT code, with a search for lower electronic states (16 atoms): 68 s on 16 vCPUs (Intel Xeon).", "rev-vdW-DF2 single point of a molecule in our DFT code, with a search for lower electronic states (16 atoms): 32 s on 16 vCPUs (AMD EPYC).", "RPBE single point of a molecule in our DFT code, with a search for lower electronic states (16 atoms): 54 s on 16 vCPUs (Intel Xeon).", "HSE06-D3(BJ) single point of a molecule in our DFT code, with a search for lower electronic states (16 atoms): 17 s on one H100.", "ωB97M-V single point of a molecule in our DFT code, with a search for lower electronic states (16 atoms): 17 s on one H100.", "r²SCAN+rVV10 single point of the bulk crystal in our DFT code, with a search for lower electronic states (40 atoms): 28 s on 16 vCPUs (AMD EPYC).", "rev-vdW-DF2 single point of the bulk crystal in our DFT code, with a search for lower electronic states (40 atoms): 12 s on 16 vCPUs (AMD EPYC).", "RPBE single point of the bulk crystal in our DFT code, with a search for lower electronic states (40 atoms): 16 s on 16 vCPUs (AMD EPYC).", "HSE06-D3(BJ) single point of the bulk crystal in our DFT code, with a search for lower electronic states (40 atoms): 26 s on one H200.", "ωB97M-V single point of the bulk crystal in our DFT code, with a search for lower electronic states (40 atoms): 66 s on one H200."]}